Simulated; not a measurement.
{"formula": "ZrVO4", "space_group": "I4_1md", "property": "infrared spectrum", "method": {"name": "r²SCAN+U (U = 1 eV on V), from the harmonic vibrations at Γ and the Born charges, with those charges from Berry phases, and with the electronic permittivity in HSE06", "program": "dft", "known_error": "In our tests of r²SCAN on 200 measured infrared and Raman lines of 41 crystals, half of the frequencies were within 1.6% and nine in ten within 7%, soft ones worst, but no intensity was compared with a measurement; none of those tests was on a magnet."}, "notes": ["In our tests HSE06's electronic permittivity was 5% below the measured one in MnO, and 7 to 25% below PBEsol+U's in four oxides.", "By symmetry, the optical modes are 6B1 + 2B2, seen in Raman spectra alone; 5A1 + 9E, seen in both Raman and infrared spectra; and 2A2, seen in neither.", "Only a few kinds of bond are examined in naming a mode's motion, so it may also stretch others.", "The lines are at their harmonic, transverse frequencies, and a negative one is imaginary. Stability away from Γ wasn't calculated. Intensities are areas, averaged over directions and for a mole of the formula as it's written. A relative one has the largest as 100, and is null where symmetry forbids the line. Brackets give the direction of the field that is absorbed. Only the main shares of the kinetic energy are given.", "The remaining notes are on the crystal's structure and ground state.", "r²SCAN+U can choose the wrong magnetic order, or give one to a crystal that really has none.", "A U can give moments to a compound with one d electron that really has none, as it does the metal SrVO₃, and VO₂, whose ions really pair."], "caution": "Some of these results are doubtful; see the notes after them.", "structure": {"cell": {"a": 6.662, "c": 6.137}, "sites": [["Zr", "4a", 0, 0, 0], ["V", "4a", 0, 0, 0.4998], ["O", "8b", 0, 0.1919, 0.2729], ["O", "8b", 0, 0.1971, 0.7344]], "relaxed_in": "r²SCAN+U (U = 1 eV on V)", "starting_structure": "a calculated one from the Alexandria database"}, "values": {"infrared_active_lines": 14, "strongest_line_cm-1": null, "as_calculated_for_the_unstable_structure": {"strongest_line_cm-1": 201, "its_intensity_km_per_mol": 4321, "total_intensity_km_per_mol": 11618, "highest_polar_longitudinal_frequency_cm-1": 795, "lines": [{"frequency_cm-1": -237, "symmetry": "E (⊥ c)", "relative_intensity": 28, "raman_active": true, "kinetic_energy": "O 57%, V 36%", "motion": "stretches V–O"}, {"frequency_cm-1": 99, "symmetry": "E (⊥ c)", "relative_intensity": 2, "raman_active": true, "kinetic_energy": "Zr 55%, V 23%, O 22%"}, {"frequency_cm-1": 130, "symmetry": "B2", "relative_intensity": null, "raman_active": true, "kinetic_energy": "O 100%"}, {"frequency_cm-1": 135, "symmetry": "B1", "relative_intensity": null, "raman_active": true, "kinetic_energy": "Zr 71%, V 28%"}, {"frequency_cm-1": 201, "symmetry": "A1 (∥ c)", "relative_intensity": 100, "raman_active": true, "kinetic_energy": "O 69%, Zr 23%", "motion": "stretches V–O"}, {"frequency_cm-1": 216, "symmetry": "E (⊥ c)", "relative_intensity": 12, "raman_active": true, "kinetic_energy": "O 59%, Zr 33%"}, {"frequency_cm-1": 229, "symmetry": "E (⊥ c)", "relative_intensity": 41, "raman_active": true, "kinetic_energy": "O 70%, Zr 29%"}, {"frequency_cm-1": 269, "symmetry": "A2", "relative_intensity": null, "raman_active": false, "kinetic_energy": "O 100%"}, {"frequency_cm-1": 285, "symmetry": "B2", "relative_intensity": null, "raman_active": true, "kinetic_energy": "O 100%"}, {"frequency_cm-1": 318, "symmetry": "E (⊥ c)", "relative_intensity": 25, "raman_active": true, "kinetic_energy": "O 52%, V 46%"}, {"frequency_cm-1": 342, "symmetry": "E (⊥ c)", "relative_intensity": 2, "raman_active": true, "kinetic_energy": "O 41%, V 39%, Zr 21%"}, {"frequency_cm-1": 360, "symmetry": "B1", "relative_intensity": null, "raman_active": true, "kinetic_energy": "O 94%", "motion": "stretches V–O"}, {"frequency_cm-1": 408, "symmetry": "A2", "relative_intensity": null, "raman_active": false, "kinetic_energy": "O 100%"}, {"frequency_cm-1": 412, "symmetry": "A1 (∥ c)", "relative_intensity": 4, "raman_active": true, "kinetic_energy": "V 66%, Zr 32%"}, {"frequency_cm-1": 413, "symmetry": "B1", "relative_intensity": null, "raman_active": true, "kinetic_energy": "V 58%, Zr 25%, O 17%"}, {"frequency_cm-1": 447, "symmetry": "E (⊥ c)", "relative_intensity": 10, "raman_active": true, "kinetic_energy": "O 94%", "motion": "stretches V–O"}, {"frequency_cm-1": 471, "symmetry": "A1 (∥ c)", "relative_intensity": 0, "raman_active": true, "kinetic_energy": "O 100%", "motion": "stretches V–O"}, {"frequency_cm-1": 481, "symmetry": "E (⊥ c)", "relative_intensity": 10, "raman_active": true, "kinetic_energy": "O 80%"}, {"frequency_cm-1": 487, "symmetry": "E (⊥ c)", "relative_intensity": 32, "raman_active": true, "kinetic_energy": "O 94%"}, {"frequency_cm-1": 514, "symmetry": "B1", "relative_intensity": null, "raman_active": true, "kinetic_energy": "O 88%", "motion": "stretches V–O"}, {"frequency_cm-1": 603, "symmetry": "A1 (∥ c)", "relative_intensity": 0, "raman_active": true, "kinetic_energy": "O 100%"}, {"frequency_cm-1": 630, "symmetry": "B1", "relative_intensity": null, "raman_active": true, "kinetic_energy": "O 100%", "motion": "stretches V–O"}, {"frequency_cm-1": 738, "symmetry": "A1 (∥ c)", "relative_intensity": 1, "raman_active": true, "kinetic_energy": "O 99%", "motion": "stretches V–O"}, {"frequency_cm-1": 791, "symmetry": "B1", "relative_intensity": null, "raman_active": true, "kinetic_energy": "O 100%"}]}}, "ground_state": {"method": "r²SCAN+U", "program": "dft", "energy_above_hull_meV_per_atom": 104, "magnetic_order": "ferromagnetic"}, "notes_on_the_results": {"notes": ["No line or strength counts as a value, since the structure is unstable.", "The Born charges, as means over directions and each element's atoms, are 6.14 for Zr, 6.11 for V and −3.06 for O. A line's dipole needn't follow from the mean Born charges, since their principal values run from 4.68 to 7.33 for Zr, from 4.80 to 6.86 for V and from −4.72 to −1.25 for O.", "An imaginary frequency means that in r²SCAN+U the crystal would distort along that vibration. Moving the atoms along the vibration at 237i cm⁻¹ would lower the space group to Cc or Cm, or further, depending on how its components are combined.", "The remaining notes are on the crystal's structure and ground state.", "Another structure of this formula, one from Alexandria in space group P2/c, lies 98 meV per atom below the crystal."]}, "run_times": {"this_property": ["r²SCAN+U finite-difference Γ-point phonons with their ground state (12 atoms, 256 k-points, spin-polarised): 7.5 min on 16 vCPUs (Intel Xeon).", "r²SCAN+U single point with Berry-phase polarisation (12 atoms, 7×7×7 k-mesh, spin-polarised): 28 s on 4 vCPUs (Intel Xeon).", "r²SCAN+U single point with Berry-phase polarisation, 14 runs (12 atoms, 7×7×7 k-mesh, spin-polarised): 11 to 68 s each on 16 vCPUs (Intel Xeon), summing to 9.0 min.", "HSE06 single point (12 atoms, 4×4×4 k-mesh, spin-polarised): 2.2 min on 16 vCPUs (Intel Xeon).", "HSE06 DFPT permittivity and Born charges with their ground state (12 atoms, 4×4×4 k-mesh, further k-points of its own for the field's response, spin-polarised): 3.5 min on 32 vCPUs (Intel Xeon).", "Together these used 6.9 vCPU-hours."]}}